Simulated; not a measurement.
{"formula": "Rb2LiRhF6", "space_group": "Fm-3m", "property": "band gap", "method": {"name": "HSE06, without phonons or spin–orbit coupling, but for the values that name the coupling", "program": "dft", "known_error": "In our tests on 13 compounds of Ru, Rh or Os without moments, to which it gave under 2.3 eV, HSE06's gap was always wider than the measured one, by 0.35 eV on average."}, "notes": ["If this gap lies between the filled and the empty d levels of Rh, excitations within that shell can absorb light far below it."], "structure": {"cell": {"a": 8.216}, "sites": [["Rb", "8c", 0.25, 0.25, 0.25], ["Li", "4a", 0, 0, 0], ["Rh", "4b", 0.5, 0.5, 0.5], ["F", "24e", 0.2569, 0, 0]], "relaxed_in": "r²SCAN", "starting_structure": "a calculated one from the Materials Project"}, "values": {"band_gap_eV": 4.39, "gap_type": "direct", "valence_top_at": "X", "conduction_bottom_at": "X", "least_direct_gap_eV": 4.39, "band_gap_with_spin_orbit_eV": 4.29}, "ground_state": {"method": "r²SCAN", "program": "dft", "energy_above_hull_meV_per_atom": 0, "band_gap_eV": 2.51, "magnetic_order": "none"}, "notes_on_the_results": {"notes": ["The gap with spin–orbit coupling is HSE06's, less the 0.10 eV that the coupling takes from the gap in r²SCAN on this structure."]}, "run_times": {"this_property": ["HSE06 single point (10 atoms, 4×4×4 k-mesh): 8 s on 16 vCPUs (AMD EPYC).", "r²SCAN+SOC single point with band energies (10 atoms, 4×4×4 k-mesh, with a search for the band edges over many further k-points): 7 s on 16 vCPUs (AMD EPYC).", "Together these used 4.0 vCPU-minutes.", "Of these, the runs added for a study of the band edges with spin–orbit coupling (methods run: r²SCAN+SOC) used 1.9 vCPU-minutes.", "A calculation may also rest on runs that weren't added for it."]}}